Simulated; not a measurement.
{"formula": "Ru2HfSn", "space_group": "Fm-3m", "property": "relaxed structure and ground state", "method": {"name": "PBEsol", "program": "dft", "in_general": "The crystal is relaxed with density functional theory in a plane-wave PAW code, using PBEsol, a GGA functional, with spin. DFT starts from a learned potential's guess (PET-MAD or PET-OMat) where that lies near the starting structure, and from the starting structure too where the guess goes far. A few collinear magnetic orders are tried wherever a moment survives, and the relaxation keeps the starting symmetry unless such an order lowers it. All this is at 0 K, for perfectly ordered crystals, without zero-point energy, spin–orbit coupling, a Hubbard U or long-range dispersion forces."}, "structure": {"cell": {"a": 6.371}, "sites": [["Ru", "8c", 0.25, 0.25, 0.25], ["Hf", "4a", 0, 0, 0], ["Sn", "4b", 0.5, 0.5, 0.5]], "relaxed_in": "PBEsol", "starting_structure": "a calculated one from the Materials Project", "before_relaxation": {"space_group": "Fm-3m", "cell": {"a": 6.402}, "sites": [["Ru", "8c", 0.25, 0.25, 0.25], ["Hf", "4a", 0, 0, 0], ["Sn", "4b", 0.5, 0.5, 0.5]]}}, "values": {"volume_Å3_per_atom": 16.16, "density_g_per_cm3": 12.82, "formation_energy_eV_per_atom": -0.617, "band_gap_eV": 0.0, "magnetic_order": "none"}, "notes_on_the_results": {"notes": ["Relaxed Ru₂HfSn: space group Fm-3m, 4 atoms in the primitive cell, 16.16 Å³ per atom, 12.82 g/cm³", "Neighbours: Ru has 4 Hf at 2.76 Å, 4 Sn at 2.76 Å and 6 Ru at 3.19 Å. Hf has 8 Ru at 2.76 Å and 6 Sn at 3.19 Å. Sn has 8 Ru at 2.76 Å and 6 Hf at 3.19 Å.", "Formation energy: −0.617 eV per atom, from hcp Ru (space group P6_3/mmc), hcp Hf (space group P6_3/mmc) and white Sn (space group I4_1/amd; PBEsol puts this form 26 meV per atom lower than grey Sn).", "Magnetism: no moments. No lower state came from starting with parallel spins.", "Band gap (PBEsol): none, as the valence and conduction bands overlap, by at least 0.25 eV. The density of states at the Fermi level, averaged over about 0.1 eV, is 0.06 per eV per atom."]}, "run_times": {"this_calculation": ["The learned potential PET-MAD, first guess at the structure, which DFT may not use (4 atoms): 13 s on 4 vCPUs (AMD EPYC).", "PBEsol single point, 4 runs (4 atoms): from 5 s (8×8×8 k-mesh, spin-polarised, light settings) to 7 s (5×5×5 k-mesh, spin-polarised) on 4 vCPUs, summing to 22 s.", "PBEsol relaxation, 2 runs (4 atoms, 4 steps): 9 s (8×8×8 k-mesh) and 16 s (15×15×15 k-mesh) on 4 vCPUs (Intel Xeon).", "PBEsol single point with band energies, 3 runs (4 atoms, 9×9×9 k-mesh): from 4 s (bands at 11 k-points) to 13 s (bands at 376 k-points) on 4 vCPUs, summing to 25 s.", "Together these used 5.7 vCPU-minutes."]}}